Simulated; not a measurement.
{"formula": "AgSbF6", "space_group": "P4_2/mcm", "property": "Bader charges", "method": {"name": "r²SCAN, with Bader's analysis of the density", "program": "our DFT code", "known_error": "In our tests on over 100 crystals, our DFT code's and VASP's mean charges of an element differed by 0.01 e in the median, and by about 0.3 e at most, in perchlorates, where our DFT code's match a calculation with all the electrons."}, "notes": ["A Bader charge is not an oxidation state: in a salt it's usually smaller, and in an alloy it also counts how the atoms share the space.", "Our own script averages the atoms' charges, and gives any maximum of the density on a bond between two like atoms of a non-metal or metalloid to those atoms.", "The values leave out spin–orbit coupling.", "The remaining notes are on the crystal's structure and ground state.", "r²SCAN puts Cu's and Ag's filled d levels too high, so such a compound's gap is typically 1 to 2 eV too narrow, and can close."], "structure": {"cell": {"a": 4.993, "c": 9.352}, "sites": [["Ag", "2b", 0, 0, 0.25], ["Sb", "2c", 0.5, 0.5, 0], ["F", "4i", 0.2308, 0.2308, 0], ["F", "8o", 0.3083, 0.3083, 0.3579]], "relaxed_in": "r²SCAN", "starting_structure": "a calculated one from the Open Quantum Materials Database"}, "values": {"mean_charges_e": {"Ag": 0.9, "Sb": 3.4, "F": -0.72}, "mean_basin_volumes_Å3": {"Ag": 20.1, "Sb": 8.2, "F": 14.7}}, "ground_state": {"method": "r²SCAN", "program": "our DFT code", "energy_above_hull_meV_per_atom": 0, "magnetic_order": "none"}, "run_times": {"this_property": ["Our DFT code, r²SCAN single point with Bader charges (16 atoms, 192 k-points): 20 s on 4 vCPUs (Intel Xeon)."]}}